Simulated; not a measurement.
{"formula": "PbIn2CrF8", "space_group": "P-1", "property": "magnetic ground state among collinear orders", "method": {"name": "r²SCAN+U (U = 1 eV on Cr)", "program": "dft", "known_error": "On oxides and halides with a U in our tests, it told rightly whether a magnet has a net moment or is an antiferromagnet in 158 of 184, missed measured ordered moments by 0.3 μB on average, and gave an order to 10 of 11 that really have none. Its competing phases and elements may have used any of our builds. Put on one zero, their energies agreed within 0.13 meV per atom in nine of ten, but about one magnetic run in fifty ended in another state."}, "notes": ["The moments are spins alone, and a site's is that within a sphere whose radius is about 0.4 of its atom's shortest bond.", "The values with spin–orbit coupling rest on a further run, with no atom moved and the spins started along c. All the others leave it out.", "In our tests on five chlorides and bromides, the gap in r²SCAN with a U was up to 1.5 eV too narrow. We have tested no fluoride, whose gap may be several eV too narrow."], "caution": "Some of these results are doubtful; see the notes after them.", "values": {"magnetic_order": "ferromagnetic", "kind_of_order_is_decided_in_this_method": false, "net_moment_μB_per_formula_unit": 4.0, "magnetisation_T": 0.25, "site_moments_μB": {"Cr": 3.03}, "with_spin_orbit": {"sizes_of_spin_moments_μB": {"Cr": 3.03}, "net_spin_moment_μB_per_formula_unit": 4.0}, "without_it_on_the_same_k_points": {"sizes_of_spin_moments_μB": {"Cr": 3.03}, "net_spin_moment_μB_per_formula_unit": 4.0}, "list_of_orders": [{"order": "spins opposed in none of the Cr–Cr pairs at 5.25 Å, none at 5.51 Å and all at 6.43 Å", "energy_meV_per_magnetic_atom": -0.2}, {"order": "spins opposed in all of the Cr–Cr pairs at 5.25 Å, none at 5.51 Å and all at 6.43 Å", "energy_meV_per_magnetic_atom": -0.2}, {"order": "spins opposed in none of the Cr–Cr pairs at 5.25 Å, all at 5.51 Å and all at 6.43 Å", "energy_meV_per_magnetic_atom": -0.2}, {"order": "spins opposed in all of the Cr–Cr pairs at 5.25 Å, all at 5.51 Å and all at 6.43 Å", "energy_meV_per_magnetic_atom": -0.2}, {"order": "parallel spins", "energy_meV_per_magnetic_atom": 0}]}, "structure": {"cell": {"a": 5.252, "b": 5.513, "c": 6.429, "alpha": 91.87, "beta": 93.02, "gamma": 92.4}, "sites": [["Pb", "1a", 0, 0, 0], ["In", "2i", 0.459, 0.5404, 0.715], ["Cr", "1b", 0, 0, 0.5], ["F", "2i", 0.1034, 0.7358, 0.6745], ["F", "2i", 0.1671, 0.2302, 0.7117], ["F", "2i", 0.3703, 0.1039, 0.2363], ["F", "2i", 0.3026, 0.6051, 0.0356]], "relaxed_in": "r²SCAN+U (U = 1 eV on Cr)", "starting_structure": "a calculated one from the Alexandria database"}, "ground_state": {"method": "r²SCAN+U", "program": "dft", "energy_above_hull_meV_per_atom": 78}, "notes_on_the_results": {"notes": ["By their coarse meshes of k-points, the list's energies can be several meV off.", "The lowest orders that were compared lie within 1 meV per magnetic atom of each other, so in this method the crystal would order only below about 10 K, if at all, unless other pairs of spins couple more strongly.", "The magnetic order is undecided, since the lowest states are too close to rank with confidence. One of them has opposed spins and no net moment, and the values are for another.", "No state is clearly lower than this one, of those found from 12 collinear starts. The list's distances and energies, per Cr, are from rougher runs with fewer k-points, on the structure relaxed from parallel spins. With the full k-points, and relaxed only where that promised a gain, the best other state lies 0.2 meV per Cr lower. That is so slight that parallel spins are shown by convention. The gap depends on the order: in r²SCAN+U and on the same k-points, another state, with opposed spins and no net moment, has a gap that is 0.11 eV wider. The list leaves out further states, from 0.0 up.", "The electrons with a U may settle in several states, and this is the lowest that a search found in this cell."]}}